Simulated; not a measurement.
{"formula": "C16H20CoO10", "space_group": "P-1", "property": "band gap and magnetic moments under pressure", "method": {"name": "r²SCAN+rVV10, from cells of slightly less and more volume with the shape and atoms relaxed, at 0 K", "program": "dft", "known_error": "In our tests of r²SCAN on nine mostly stiff crystals without moments, the gap's dE/d ln V was on average 1.0 eV from the measured one and its dE/dP 7 meV per GPa, though a soft crystal's error per GPa can be many times that, and those tests say nothing of a magnet's slopes."}, "notes": ["The remaining notes are on the crystal's structure and ground state.", "Without a U, the gap in r²SCAN+rVV10 of a compound with moments on an open d shell can be several times too narrow.", "r²SCAN+rVV10 can choose the wrong magnetic order, or give one to a crystal that really has none."], "caution": "Some of these results are doubtful; see the notes after them.", "values": {"gap_slope_with_pressure_meV_per_GPa": null, "gap_slope_with_log_volume_eV": null, "least_direct_gap_slope_with_log_volume_eV": null, "log_moment_slope_with_log_volume": null, "hydrostatic_bulk_modulus_GPa": null}, "structure": {"cell": {"a": 4.84, "b": 5.475, "c": 15.139, "alpha": 86.7, "beta": 82.87, "gamma": 85.51}, "sites": [["Co", "1a", 0, 0, 0], ["H", "2i", 0.0603, 0.6721, 0.4033], ["H", "2i", 0.0851, 0.3072, 0.3026], ["H", "2i", 0.2561, 0.6297, 0.9418], ["H", "2i", 0.2272, 0.2783, 0.7182], ["H", "2i", 0.2418, 0.292, 0.8742], ["H", "2i", 0.2833, 0.6296, 0.5026], ["H", "2i", 0.3471, 0.4584, 0.2311], ["H", "2i", 0.442, 0.7095, 1.0144], ["H", "2i", 0.4682, 0.064, 0.8813], ["H", "2i", 0.4342, 0.4199, 0.3764], ["C", "2i", 0.0766, 0.1626, 0.6009], ["C", "2i", 0.0858, 0.9844, 0.5373], ["C", "2i", 0.0789, 0.2635, 0.1636], ["C", "2i", 0.2395, 0.1369, 0.6702], ["C", "2i", 0.2356, 0.29, 0.2428], ["C", "2i", 0.2672, 0.7761, 0.5484], ["C", "2i", 0.4208, 0.9282, 0.6788], ["C", "2i", 0.4322, 0.7465, 0.6176], ["O", "2i", 0.1375, 0.5972, 0.8412], ["O", "2i", 0.1791, 0.1054, 0.1084], ["O", "2i", 0.2536, 0.6776, 0.0039], ["O", "2i", 0.316, 0.1632, 0.9141], ["O", "2i", 0.4258, 0.0822, 0.2517]], "relaxed_in": "r²SCAN+rVV10", "starting_structure": "a measured one from the Crystallography Open Database"}, "ground_state": {"method": "r²SCAN+rVV10", "program": "dft", "energy_above_hull_meV_per_atom": 157, "band_gap_eV": 1.78, "magnetic_order": "ferromagnetic", "kind_of_order_is_decided_in_this_method": false}, "notes_on_the_results": {"notes": ["Under pressure the cell's shape doesn't follow smoothly, so the numbers that follow may be far off, and don't count as results. With 2% less and more volume (steps of 0.02 in ln V), and the shape and atoms relaxed, in the same magnetic order, the pressure changes by +0.40 and −0.24 GPa, which is a bulk modulus of 15.9 GPa. Each 1% of volume changes a by 0.22%, b by 0.59% and c by 0.18%, and the angles too. The r²SCAN+rVV10 gap changes by +1 meV when squeezed and by +48 meV when stretched. Those make no single slope. The squeezed side alone gives a dE/d ln V of −0.05 eV and the stretched side 2.38, and neither counts as a result. The least direct gap changes by +4 meV when squeezed and by +34 meV when stretched. Those make no single slope. The squeezed side alone gives a dE/d ln V of −0.19 eV and the stretched side 1.71, and neither counts as a result. The integral of the spin density's size, which is 0.07 μB per atom, changes by +0.02% when squeezed and by +0.05% when stretched, so d ln m/d ln V is 0.01. The net moment doesn't change.", "Its elastic constants didn't settle whether the structure is mechanically stable, and these results are for it with its symmetry kept.", "The remaining notes are on the crystal's structure and ground state.", "Its volume ends 6% smaller than in the measured structure from which it began. The calculation leaves out thermal and zero-point expansion.", "The magnetic order is undecided, since the lowest states are too close to rank with confidence.", "The gap depends on the order: in r²SCAN+rVV10 and on the same k-points, another state, with opposed spins and no net moment, has a gap that is 0.06 eV wider."]}, "run_times": {"this_property": ["r²SCAN+rVV10 relaxation in a fixed cell, 11 runs (47 atoms, 112 k-points, spin-polarised): from 55 s (1 step) to 4.2 min (10 steps) on 16 vCPUs (AMD EPYC), summing to 34 min.", "r²SCAN+rVV10 single point with band energies, 3 runs (47 atoms, 112 k-points, spin-polarised): from 44 s to 57 s (both of those: bands at 50 k-points) on 16 vCPUs (AMD EPYC), summing to 2.6 min.", "Together these used 9.6 vCPU-hours."]}}